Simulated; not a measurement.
{"material": "amorphous SiO₂/largely crystalline HfO₂ with an oxide layer of 75% Nb and 25% Ge", "family": "dipole layers between amorphous silica and largely crystalline hafnia", "design": {"dopant": "Ge", "codopant": "Nb", "share": 75}, "added_cations_1e14_per_cm2": {"Ge": 1.81, "Nb": 5.44}, "method": "Learned potentials made this structure. NEP89 quenched the two films, and PET-MAD relaxed them, and then, with every mass set to 25 u, melted the middle of the stack at 5000 K, held it at 3200 K for 4.5 ps, cooled it to 1400 K in 9 ps and then to 100 K, and relaxed it. r²SCAN at 500 eV (PAW, Γ point, dipole correction) then relaxed it for up to 12 steps, towards 0.12 eV/Å. Atoms tagged 0 stayed where the potentials put them, and those tagged 2 moved as one body. The undoped stacks' and crystalline oxides' values were calculated beforehand in the DFT code, with the same PAW files. A threshold shift is the vacuum step of a blank, which is the same stack with a layer of HfO₂, less this stack's.", "check_against_measurements": "This method missed its check: for six elements, differences between mean shifts were 0.32 V off, where 0.25 was allowed and predicting no change gives 0.44. That supports a large change's direction, and not its size. The other quantities are unchecked. No measured shift was compared for Ge. No measured shift was compared for Nb.", "limits": "There is no silicon channel, gate metal or fixed charge, and the layer was put at the interface by hand. The potentials have no explicit long-range electrostatics. PET-MAD's energies favour large dipoles more than r²SCAN's do, so it probably exaggerates differences between layers. The slab's free faces can set its gap. The melt's height is fixed by an assumed volume for each oxide, which the added thickness mostly repeats.", "note": "This is one small glass. Its step scatters from glass to glass by 0.6 to 1.2 V, depending on the layer, so only the mean of many is a prediction. A state's shares are as the DFT code divides it among the atoms, and another division would give other shares.", "zero_of_the_shifts": "The blank only adds HfO₂ to HfO₂, which should shift nothing, yet its vacuum step lies 0.26 ± 0.05 V from that of the stack with no layer, for an unknown cause. So the zero of these shifts is unsure by about that much, and those from the blank were mostly more negative than the measured ones. This layer's mean shift is negative from the blank and positive from the stack with no layer, so the calculation doesn't show which way it moves a threshold.", "threshold_shift_of_all_cells_V": {"mean": -0.16, "standard_error": 0.061, "cells": 126, "mean_from_the_stack_with_no_layer": 0.1}, "r2SCAN": {"vacuum_step_hafnia_less_silica_eV": -1.919, "slab_gap_eV": 3.264, "highest_filled_state_shares": {"Si": 0.0, "O": 0.97, "Hf": 0.01, "Nb": 0.01, "Ge": 0.01}, "lowest_empty_state_shares": {"Si": 0.0, "O": 0.31, "Hf": 0.05, "Nb": 0.63, "Ge": 0.0}, "threshold_shift_V": -0.483, "largest_force_left_eV_per_angstrom": 0.17, "dopants": {"Ge": {"effective_coordination_number": 4.41, "oxygen_bond_angstrom": 1.783, "share_of_its_oxygens_on_Si": 0.22, "share_of_its_oxygens_on_Hf": 0.22}, "Nb": {"effective_coordination_number": 5.39, "oxygen_bond_angstrom": 1.963, "share_of_its_oxygens_on_Si": 0.25, "share_of_its_oxygens_on_Hf": 0.54}}, "Si_O_Si_bridges": 43, "oxygens_on_one_Si": 10, "O_O_bonds": 0}, "structure_from_the_learned_potentials": {"cell_angstrom": [10.5, 10.5, 29.0], "elements": "Si O O O O O Si Si Si O O Si O O O O Si O Si O O Si Si O O O Si O O Si O O Si Si O Si O Si O O Si Si Si O O O O O Si O O O O O O O O O Si O O O Si O Si O Si O O O Si O Hf Hf Hf O O O O O O O O O O O O Hf Hf Hf O O Hf Hf Hf O Hf Hf O Hf Hf O O O O O Hf O O O Hf Hf O Hf O O O Hf O Hf O O O O O O O O Hf O O O O O O Hf Hf Hf O Hf O O O O Nb O O O O O O O O O O O O O O Nb O Nb O O Ge Nb Ge O Nb Nb O", "tags": "111000101110100101011000000101000111100011001001010100101011011010010101222211222112211111121122212121211122111121112212211112222212212122211122111111111111111111111111111", "positions_angstrom": [[10.127, 6.476, 10.592], [9.222, 5.48, 9.62], [4.693, 10.171, 9.835], [1.648, 9.165, 5.378], [3.771, 7.743, 5.0], [7.476, 1.032, 5.641], [3.558, 2.644, 12.157], [8.667, 5.42, 8.054], [7.279, 2.814, 16.379], [2.543, 1.363, 12.093], [6.446, 4.136, 10.264], [5.131, 8.196, 5.787], [1.727, 10.388, 13.984], [7.151, 5.95, 7.934], [3.136, 3.356, 6.943], [7.306, 6.605, 11.007], [9.757, 3.975, 6.032], [9.756, 4.58, 14.104], [4.71, 3.02, 6.915], [4.718, 2.362, 11.082], [1.891, 4.138, 9.212], [0.182, 9.459, 5.994], [2.316, 7.725, 5.696], [6.136, 0.165, 7.663], [9.752, 8.157, 5.657], [8.655, 4.036, 7.22], [6.038, 0.501, 6.104], [0.572, 9.781, 11.881], [9.465, 2.635, 5.226], [1.509, 4.349, 10.776], [4.958, 1.707, 5.977], [1.26, 6.576, 5.277], [10.224, 6.617, 5.842], [4.265, 8.891, 10.74], [9.639, 6.52, 12.183], [5.786, 2.674, 9.926], [6.514, 3.5, 15.133], [5.891, 5.716, 6.945], [1.317, 1.88, 8.245], [0.708, 3.971, 6.749], [6.186, 10.427, 9.228], [7.088, 5.017, 11.485], [0.189, 0.71, 8.404], [9.818, 6.382, 7.413], [8.443, 9.089, 11.551], [0.458, 9.828, 7.57], [9.933, 0.17, 5.278], [6.737, 1.334, 9.881], [9.016, 1.282, 5.994], [0.26, 3.506, 11.375], [6.062, 6.858, 5.771], [10.096, 0.21, 9.827], [9.345, 1.273, 7.615], [4.539, 5.926, 7.837], [3.738, 7.723, 9.697], [2.402, 7.455, 7.306], [10.182, 8.003, 10.056], [9.585, 5.311, 5.104], [2.012, 10.333, 12.394], [2.783, 3.993, 11.684], [4.741, 8.423, 7.358], [3.12, 9.307, 11.794], [9.911, 9.424, 10.828], [5.104, 2.772, 8.46], [7.131, 8.251, 10.95], [5.697, 9.625, 5.281], [1.774, 3.389, 7.814], [1.136, 5.923, 10.766], [5.662, 4.224, 6.346], [2.674, 9.773, 20.021], [3.788, 7.325, 8.113], [7.032, 9.047, 9.506], [4.378, 4.473, 23.56], [7.879, 9.725, 23.578], [6.128, 1.808, 22.463], [7.878, 0.693, 22.186], [4.606, 7.036, 18.398], [4.273, 3.04, 13.579], [6.13, 8.431, 23.948], [4.38, 3.22, 21.975], [7.882, 8.474, 21.993], [2.485, 4.554, 20.031], [2.004, 0.619, 16.446], [6.126, 5.62, 23.993], [6.125, 0.374, 23.999], [1.284, 7.486, 13.731], [8.115, 2.001, 18.927], [2.594, 5.989, 18.525], [4.414, 8.575, 19.812], [5.798, 5.397, 17.932], [6.209, 7.582, 20.375], [4.378, 0.692, 22.178], [9.608, 6.052, 18.557], [0.856, 3.351, 19.81], [4.378, 9.727, 23.575], [0.878, 0.694, 22.179], [0.878, 4.474, 23.566], [7.584, 3.789, 19.899], [4.381, 8.472, 21.992], [4.607, 8.12, 16.471], [7.877, 4.472, 23.564], [9.54, 7.304, 20.348], [2.628, 0.377, 23.996], [6.786, 1.268, 16.646], [0.705, 9.976, 18.422], [2.553, 1.984, 20.182], [2.63, 7.062, 22.472], [9.625, 3.181, 23.939], [7.63, 5.574, 18.831], [5.516, 5.876, 15.957], [4.2, 3.283, 19.773], [0.914, 8.61, 19.91], [9.631, 8.433, 23.949], [7.9, 8.633, 19.839], [9.961, 1.877, 20.447], [0.872, 7.155, 18.517], [7.879, 5.948, 22.18], [9.628, 1.811, 22.467], [2.726, 7.267, 20.24], [9.63, 7.064, 22.474], [2.63, 5.621, 23.993], [8.594, 7.844, 18.029], [9.604, 9.842, 20.285], [5.713, 4.635, 19.99], [4.47, 1.611, 18.41], [2.63, 3.181, 23.931], [0.874, 3.22, 21.982], [9.63, 0.376, 24.0], [2.628, 1.81, 22.462], [7.878, 3.221, 21.978], [2.864, 6.794, 16.639], [9.628, 5.621, 23.994], [0.88, 5.945, 22.179], [1.024, 2.816, 15.481], [0.879, 8.471, 21.992], [8.379, 9.005, 16.419], [0.878, 9.728, 23.574], [6.129, 7.063, 22.472], [6.127, 3.179, 23.932], [2.584, 0.555, 18.389], [3.991, 4.443, 18.044], [6.077, 2.145, 20.268], [4.38, 5.946, 22.175], [2.628, 8.433, 23.946], [5.156, 4.631, 14.298], [5.625, 8.457, 11.568], [9.227, 5.6, 16.634], [9.734, 10.498, 15.923], [9.114, 7.804, 14.908], [0.685, 1.942, 18.32], [9.595, 4.431, 19.887], [8.898, 2.991, 16.326], [0.832, 4.637, 17.922], [6.614, 3.486, 17.748], [6.469, 8.8, 16.209], [3.692, 8.222, 14.77], [1.0, 5.706, 15.296], [8.221, 4.007, 12.054], [6.057, 9.96, 19.561], [0.693, 0.93, 15.161], [3.933, 9.467, 17.847], [6.378, 1.066, 18.556], [8.121, 10.211, 18.24], [6.042, 5.203, 12.766], [2.546, 6.839, 14.871], [9.742, 0.741, 18.944], [9.691, 3.342, 12.783], [3.528, 5.547, 14.158], [10.454, 4.231, 16.136], [10.167, 6.589, 14.006], [9.992, 1.834, 13.559]]}, "structure_after_r2SCAN": {"cell_angstrom": [10.5, 10.5, 29.0], "elements": "Si O O O O O Si Si Si O O Si O O O O Si O Si O O Si Si O O O Si O O Si O O Si Si O Si O Si O O Si Si Si O O O O O Si O O O O O O O O O Si O O O Si O Si O Si O O O Si O Hf Hf Hf O O O O O O O O O O O O Hf Hf Hf O O Hf Hf Hf O Hf Hf O Hf Hf O O O O O Hf O O O Hf Hf O Hf O O O Hf O Hf O O O O O O O O Hf O O O O O O Hf Hf Hf O Hf O O O O Nb O O O O O O O O O O O O O O Nb O Nb O O Ge Nb Ge O Nb Nb O", "tags": "111000101110100101011000000101000111100011001001010100101011011010010101222211222112211111121122212121211122111121112212211112222212212122211122111111111111111111111111111", "positions_angstrom": [[10.095, 6.476, 10.638], [9.227, 5.466, 9.625], [4.714, 10.173, 9.826], [1.648, 9.165, 5.378], [3.771, 7.743, 5.0], [7.476, 1.032, 5.641], [3.566, 2.667, 12.102], [8.667, 5.42, 8.054], [7.304, 3.02, 16.047], [2.578, 1.364, 12.071], [6.532, 4.142, 10.106], [5.131, 8.196, 5.787], [1.682, 10.375, 13.914], [7.151, 5.95, 7.934], [3.136, 3.356, 6.943], [7.358, 6.644, 10.892], [9.757, 3.975, 6.032], [9.757, 4.571, 13.991], [4.71, 3.02, 6.915], [4.771, 2.428, 11.071], [1.888, 4.191, 9.176], [0.182, 9.459, 5.994], [2.316, 7.725, 5.696], [6.136, 0.165, 7.663], [9.752, 8.157, 5.657], [8.655, 4.036, 7.22], [6.038, 0.501, 6.104], [0.609, 9.805, 11.793], [9.465, 2.635, 5.226], [1.494, 4.37, 10.733], [4.958, 1.707, 5.977], [1.26, 6.576, 5.277], [10.224, 6.617, 5.842], [4.298, 8.883, 10.72], [9.597, 6.498, 12.214], [5.829, 2.684, 9.891], [6.565, 3.718, 14.817], [5.891, 5.716, 6.945], [1.317, 1.88, 8.245], [0.708, 3.971, 6.749], [6.204, 10.44, 9.221], [7.135, 5.047, 11.318], [0.189, 0.71, 8.404], [9.818, 6.382, 7.413], [8.445, 9.125, 11.55], [0.458, 9.828, 7.57], [9.933, 0.17, 5.278], [6.763, 1.336, 9.881], [9.016, 1.282, 5.994], [0.249, 3.482, 11.274], [6.062, 6.858, 5.771], [10.058, 0.21, 9.804], [9.345, 1.273, 7.615], [4.539, 5.926, 7.837], [3.759, 7.712, 9.697], [2.402, 7.455, 7.306], [10.149, 7.99, 10.06], [9.585, 5.311, 5.104], [2.036, 10.326, 12.331], [2.766, 3.987, 11.622], [4.741, 8.423, 7.358], [3.141, 9.308, 11.751], [9.905, 9.426, 10.803], [5.104, 2.772, 8.46], [7.159, 8.278, 10.916], [5.697, 9.625, 5.281], [1.774, 3.389, 7.814], [1.115, 5.935, 10.793], [5.662, 4.224, 6.346], [2.851, 9.981, 19.66], [3.788, 7.325, 8.113], [7.061, 9.069, 9.48], [4.468, 4.682, 23.125], [7.968, 9.935, 23.144], [6.218, 2.018, 22.029], [7.968, 0.903, 21.751], [4.688, 7.25, 17.991], [4.238, 3.097, 13.532], [6.22, 8.64, 23.513], [4.469, 3.429, 21.54], [7.972, 8.684, 21.558], [2.581, 4.774, 19.673], [2.161, 1.024, 16.164], [6.216, 5.83, 23.558], [6.215, 0.584, 23.565], [1.148, 7.63, 13.652], [8.178, 2.242, 18.582], [2.647, 6.24, 18.168], [4.537, 8.759, 19.412], [5.86, 5.632, 17.55], [6.32, 7.764, 19.941], [4.468, 0.902, 21.743], [9.708, 6.356, 18.11], [0.909, 3.609, 19.37], [4.468, 9.936, 23.14], [0.968, 0.903, 21.744], [0.968, 4.684, 23.131], [7.675, 4.057, 19.481], [4.47, 8.682, 21.557], [4.69, 8.248, 16.014], [7.967, 4.682, 23.129], [9.602, 7.521, 19.914], [2.718, 0.586, 23.561], [6.888, 1.456, 16.288], [0.935, 10.468, 18.137], [2.596, 2.207, 19.634], [2.72, 7.272, 22.038], [9.715, 3.39, 23.504], [7.749, 5.767, 18.29], [5.543, 6.142, 15.593], [4.274, 3.541, 19.36], [1.022, 8.95, 19.507], [9.721, 8.642, 23.514], [7.993, 8.87, 19.433], [10.132, 2.048, 19.969], [0.951, 7.524, 18.106], [7.969, 6.158, 21.745], [9.717, 2.021, 22.033], [2.814, 7.488, 19.846], [9.72, 7.273, 22.039], [2.72, 5.831, 23.558], [8.632, 8.096, 17.588], [9.698, 10.057, 19.779], [5.807, 4.9, 19.587], [4.608, 1.882, 17.997], [2.719, 3.391, 23.496], [0.964, 3.43, 21.547], [9.719, 0.586, 23.565], [2.718, 2.019, 22.027], [7.968, 3.43, 21.544], [2.887, 7.013, 16.297], [9.718, 5.831, 23.559], [0.97, 6.155, 21.744], [1.203, 3.028, 15.002], [0.969, 8.681, 21.557], [8.366, 9.323, 16.041], [0.968, 9.937, 23.14], [6.219, 7.273, 22.037], [6.217, 3.388, 23.498], [2.887, 0.72, 17.99], [4.049, 4.679, 17.647], [6.15, 2.398, 19.882], [4.47, 6.155, 21.74], [2.718, 8.643, 23.511], [5.116, 4.756, 14.024], [5.658, 8.46, 11.549], [9.51, 5.899, 16.093], [9.848, 10.847, 15.977], [9.118, 8.095, 14.684], [0.387, 2.534, 17.653], [9.666, 4.705, 19.482], [8.908, 3.23, 16.063], [0.951, 4.99, 17.635], [6.632, 3.672, 17.408], [6.481, 9.061, 15.785], [3.705, 8.337, 14.37], [1.168, 5.642, 14.974], [8.192, 4.012, 11.976], [6.114, 10.205, 19.252], [0.753, 1.121, 14.94], [4.096, 9.661, 17.441], [6.472, 1.294, 18.22], [8.126, 10.453, 17.914], [5.974, 5.246, 12.477], [2.532, 6.957, 14.551], [9.8, 1.014, 18.394], [9.685, 3.39, 12.674], [3.556, 5.727, 13.796], [10.604, 4.186, 15.94], [10.11, 6.617, 14.081], [9.969, 1.85, 13.448]]}, "run_times": ["melt and quench of 2 cells with the learned potential PET-MAD, 64 runs (171 atoms): 3,231 to 6,951 s each on 4 vCPUs (AMD EPYC).", "r²SCAN relaxation, 127 runs (171 atoms): 97 to 907 s each on 16 vCPUs (AMD EPYC, Intel Xeon).", "HSE06 single point, 4 runs (171 atoms): 388 to 1,281 s each on 16 vCPUs (AMD EPYC, Intel Xeon)."]}